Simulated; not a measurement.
{"formula": "C7H8O9PbS", "space_group": "P-1", "property": "effective masses", "method": {"name": "r²SCAN+rVV10 without spin–orbit coupling or phonons, as the bare bands' conductivity masses, averaged over each edge's carriers at 300 K", "program": "The DFT code and BoltzTraP2 26.3.1"}, "notes": ["A carrier's mass is the harmonic mean over directions.", "The distance to the next band is the least at one k-point, among the states within 0.1 eV of the edge.", "A density-of-states mass gives the effective density of states at 300 K, and can lie under the conductivity mass where a band isn't parabolic.", "Values are capped at 50 mₑ. A heavier mass is only rough, and the interpolation's noise can make it far too light.", "Coordinates of k are in the reciprocal axes of the conventional cell.", "The remaining notes are on the crystal's structure and ground state.", "The gap in r²SCAN+rVV10 is typically 20 to 30% too narrow, by our tests."], "caution": "Some of these results are doubtful; see the notes after them.", "structure": {"cell": {"a": 7.459, "b": 7.522, "c": 9.477, "alpha": 78.98, "beta": 78.69, "gamma": 93.51}, "sites": [["Pb", "2i", 0.216, 0.015, 0.1383], ["H", "2i", 0.0635, 0.8609, 0.4892], ["H", "2i", 0.1311, 0.4153, 0.851], ["H", "2i", 0.1415, 0.6825, 0.9676], ["H", "2i", 0.2156, 0.5389, 0.0737], ["H", "2i", 0.3225, 0.5601, 0.3077], ["H", "2i", 0.4414, 0.2771, 0.2386], ["H", "2i", 0.4274, 0.1436, 0.4963], ["H", "2i", 0.5465, 0.3002, 0.0744], ["C", "2i", 0.0129, 0.7275, 0.7302], ["C", "2i", 0.1264, 0.6072, 0.6544], ["C", "2i", 0.1744, 0.4477, 0.7322], ["C", "2i", 0.1823, 0.6465, 0.4989], ["C", "2i", 0.272, 0.3275, 0.6611], ["C", "2i", 0.2797, 0.5277, 0.4265], ["C", "2i", 0.3242, 0.3678, 0.5061], ["O", "2i", 0.0353, 0.3046, 0.1306], ["O", "2i", 0.0404, 0.1362, 0.3479], ["O", "2i", 0.1391, 0.0533, 0.8721], ["O", "2i", 0.1411, 0.7988, 0.4181], ["O", "2i", 0.2345, 0.6679, 0.0284], ["O", "2i", 0.3719, 0.0049, 0.664], ["O", "2i", 0.4224, 0.2859, 0.1385], ["O", "2i", 0.4192, 0.2594, 0.4295], ["O", "2i", 0.4546, 0.1581, 0.851], ["S", "2i", 0.3148, 0.1226, 0.7673]], "relaxed_in": "r²SCAN+rVV10", "starting_structure": "a measured one from the Crystallography Open Database"}, "values": {"electron_mass_mₑ": 6.2, "electron_masses_by_direction_mₑ": {"at 22° from b": 5.2, "at 21° from [11−1]": 5.7, "at 7° from [1−11]": 8.5}, "electron_mass_within_layers_mₑ": 6.1, "electron_density_of_states_mass_mₑ": 4.8, "effective_density_of_conduction_states_at_300_K_per_cm3": 2.6e+20, "conduction_bottom_at": "Γ", "distance_to_the_next_conduction_band_eV": 0.07, "hole_mass_mₑ": 7.2, "hole_masses_by_direction_mₑ": {"at 7° from a": 2.8, "at 22° from [11−1]": 23, "at 7° from [011]": "over 50"}, "hole_mass_within_layers_mₑ": 22, "hole_density_of_states_mass_mₑ": 10, "effective_density_of_valence_states_at_300_K_per_cm3": 8.3e+20, "valence_top_at": "near k = (0.39, 0.43, 0.04)", "distance_to_the_next_valence_band_eV": 0.03}, "ground_state": {"method": "r²SCAN+rVV10", "program": "dft", "energy_above_hull_meV_per_atom": 122, "magnetic_order": "none"}, "notes_on_the_results": {"notes": ["Holes, whose edge lies at a point near k = (0.39, 0.43, 0.04): 2.76 mₑ at 7° from a, 23.2 at 22° from [11−1] and 87 at 7° from [011], with a harmonic mean of 7.19. Within the layers the mass runs from 13.0 mₑ at 2° from [01−1] to 72 at 11° from [011], with a harmonic mean of 22.0, or 20.6 with the heavier counted as 50. Their density-of-states mass, with all bands and valleys, is 10.3 mₑ. At the edge's own wavevector, the next band lies 0.15 eV lower. Among the states within 0.1 eV of the edge, that vertical distance falls to about 0.03 eV.", "The remaining notes are on the crystal's structure and ground state.", "Its volume ends 5% smaller than in the measured structure from which it began. The calculation leaves out thermal and zero-point expansion."], "on_the_method": {"known_error": "We have no test on bands as narrow as its electrons' and holes', whose masses depend strongly on the functional, and whose real carriers often hop as small polarons."}}, "run_times": {"this_property": ["r²SCAN+rVV10 single point with band energies, 6 runs (52 atoms, 18 k-points): from 10 s (bands at 1 k-point) to 60 s (bands at 320 k-points) on 16 vCPUs (AMD EPYC), summing to 3.6 min.", "BoltzTraP2, band interpolation and Boltzmann transport (52 atoms, 4 bands, 573 irreducible k-points): 7 s on 4 vCPUs (AMD EPYC).", "Together these used 58 vCPU-minutes."]}}